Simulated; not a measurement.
{"formula": "Bi6WO12", "space_group": "R-3", "property": "point defect", "of": {"defect": "Bi vacancy"}, "method": {"name": "HSE06 supercell at one k-point, with the atoms held where r²SCAN+rVV10 left them after a search in PBEsol, and corrected for its size", "program": "VASP 6.6.1, with our DFT code for the band gap and the permittivities, and pydefect 0.10.1 for the correction"}, "notes": ["Charges from +3 to −3 were calculated, in a supercell of 76 atoms whose images lie 10.4 Å apart. There, at one mean-value k-point, away from Γ, VASP relaxed 45 defect structures with PBEsol, and then, with r²SCAN+rVV10, the best at each charge that the defect held. A relaxation stops, often at its first step in the second functional, once it is predicted to gain under 4 meV more in the first or 8 meV in the second, and that gain is counted. One that runs out of steps may have up to 50 meV left. The size correction (after Kumagai and Oba) uses a static permittivity of 37 to 82 by axis.", "Each charge's spin was chosen at a k-point that splits degenerate levels, and in PBEsol unless another came close there, so a higher one may be the true one. Only the nearest neighbours are listed, so longer bonds may be left out.", "In such a compound of Bi and W, HSE06's gap may be too wide as well as too narrow, and the levels' depths err with it.", "The remaining notes are on the crystal's structure and ground state.", "Without spin–orbit coupling, a wide gap in r²SCAN+rVV10 of an oxide of Bi is typically within about 10% of the measured edge of absorption.", "With spin–orbit coupling a gap in r²SCAN+rVV10 is usually too narrow, so it needn't be nearer the real one than the gap without."], "caution": "Some of these results are doubtful; see the notes after them.", "structure": {"cell": {"a": 10.357, "c": 9.315}, "sites": [["Bi", "18f", 0.0474, 0.2407, 0.6582], ["W", "3a", 0, 0, 0], ["O", "18f", 0.0423, 0.1704, 0.8835], ["O", "18f", 0.0398, 0.2012, 0.3869]], "relaxed_in": "r²SCAN+rVV10", "starting_structure": "a calculated one from the Alexandria database"}, "values": {"host_band_gap_eV": 3.33, "stable_charges": null, "transition_levels": [{"charges": "+3/+2", "above_valence_band_eV": null, "below_conduction_band_eV": null}, {"charges": "+2/+1", "above_valence_band_eV": null, "below_conduction_band_eV": null}, {"charges": "+1/0", "above_valence_band_eV": null, "below_conduction_band_eV": null}, {"charges": "0/-3", "above_valence_band_eV": null, "below_conduction_band_eV": null}]}, "ground_state": {"method": "r²SCAN+rVV10", "program": "our DFT code", "energy_above_hull_meV_per_atom": 16, "magnetic_order": "none"}, "notes_on_the_results": {"notes": ["VASP then ran HSE06 on six of the defect's structures and on the perfect cell, with the atoms held. Those are the states that were stable in r²SCAN or might become so, and the hybrid hasn't tested any other charge. The valence-band top is the perfect cell's highest level, moved by r²SCAN's step from its k-point to the true top, and the gap of 3.3 eV is HSE06's by our DFT code. These values leave out spin–orbit coupling, which narrows the ground state's gap by 0.53 eV.", "As the Fermi level rises through the gap, the defect's charge seems to go from +3 to +2, then +1, then 0, then −3. (+3/+2) isn't settled, and came out 0.00 eV above the valence-band top and 3.32 eV below the conduction-band bottom. (+2/+1) isn't settled, and came out 0.75 eV above the valence-band top and 2.58 eV below the conduction-band bottom. (+1/0) isn't settled, and came out 0.90 eV above the valence-band top and 2.42 eV below the conduction-band bottom. (0/−3) isn't settled: at a charge of −2, the search for a trapped hole found only one that has at most a quarter of its orbital on any one atom, and whose depth this method can't give. Such a carrier can still be a small polaron that one atom shares with its neighbours. By r²SCAN or r²SCAN+rVV10, with the self-interaction taken out, most that we examined had over two thirds of their orbital on seven atoms. Whatever that state's energy, the charges −1 and −3 cross 0.82 eV above the valence-band top and 2.51 eV below the conduction-band bottom. The charge of 0 may not be stable at all, since the state at a charge of −2 may lie lower.", "Counting from the valence-band top, the study from r²SCAN+rVV10's energies, in the same gap, has (+2/−1) at 0.74 eV; (−1/−3) unsettled at 0.90 eV. Not all of that study's levels are settled.", "At a charge of −3, its 4 nearest O (at first 2.16 to 2.56 Å away) move by 0.1 to 0.4 Å outwards. At a charge of 0, with one unpaired electron and 93% of the atoms' spin on two O, one O atom nearby moves 1.3 Å, and then has 1 O at 1.31 Å, while one other O atom moves 0.8 Å. At a charge of +1, with two unpaired electrons and 94% of the atoms' spin on two O, one O atom nearby moves 1.5 Å towards the site, and then has 1 O at 1.23 Å. At a charge of +2, with one unpaired electron and 71% of the atoms' spin on two O, one O atom nearby moves 2.1 Å, into the empty site, and then has 2 O at 1.35 to 1.40 Å. At a charge of +3, one O atom nearby moves 1.5 Å, and then has 2 O at 1.38 to 1.62 Å, while 2 other O atoms move 0.9 to 1.0 Å towards the site, and 4 atoms have between them formed 2 O–O bonds of 1.38 to 1.41 Å.", "At a charge of +2, HSE06 leaves a force of 1.5 eV/Å, net of any in the perfect cell, on an atom, so that state might gain up to some tenths of an eV by relaxing.", "At a charge of −1 or above, the vacancy's holes can bond the anions around it in many ways. So further starting structures brought those anions together, or moved one towards the empty site. The most promising new structures, if any, were also relaxed in r²SCAN+rVV10, and count where it finds them clearly lower. A still lower one isn't ruled out. That near the valence-band top, and at so high a charge, (+3/+2) may not lie in the gap at all, given the error of the correction for the cell's size.", "These further numbers aren't settled. By HSE06's own states, at +3, +2, +1, 0, −1 and −3, (0/−3) lies 0.95 eV above the valence-band top."], "on_the_method": {"known_error": "This sort of defect wasn't checked systematically, but donors' levels deeper than 0.1 eV were 0.3 eV from measured ones on average, and anion vacancies' 0.5 eV."}}, "run_times": {"this_property": ["Our DFT code, r²SCAN single point, 2 runs (19 atoms): 6 s (54 k-points) and 16 s (162 k-points) on 4 vCPUs (Intel Xeon 6975P-C).", "Our DFT code, r²SCAN single point with band energies, 3 runs (19 atoms): from 12 s (54 k-points, bands at 40 k-points) to 15 s (54 k-points, bands at 47 k-points) on 4 vCPUs, summing to 39 s.", "Our DFT code, HSE06 single point with band energies (19 atoms, 54 k-points, bands at 3 k-points): 2.0 min on 16 vCPUs (AMD EPYC).", "Our DFT code, r²SCAN DFPT Γ-point phonons, permittivity and Born charges with their ground state (19 atoms, 4×4×4 k-mesh, further k-points of its own for the field's response): 67 s on 16 vCPUs (AMD EPYC).", "pydefect, finite-size charge corrections, 66 runs: 2 to 8 s each on 4 vCPUs, summing to 3.1 min.", "Its runs, timed or not, include those on the perfect crystal, and the semilocal search for the defect's structures."]}}